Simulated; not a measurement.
{"formula": "Ta3Ga2", "space_group": "P4/mbm", "property": "Bader charges", "method": {"name": "r²SCAN, with Bader's analysis of the density", "program": "our DFT code", "known_error": "In our tests on over 100 crystals, our DFT code's and VASP's mean charges of an element differed by 0.01 e in the median, and by about 0.3 e at most, in perchlorates, where our DFT code's match a calculation with all the electrons."}, "notes": ["Sites are numbered by element in the order of the structure's list, and are given only where an element's atoms differ by 0.05 e or more.", "A Bader charge is not an oxidation state: in a salt it's usually smaller, and in an alloy it also counts how the atoms share the space.", "Our own script averages the atoms' charges, and gives any maximum of the density on a bond between two like atoms of a non-metal or metalloid to those atoms.", "Electrons between the atoms, as in an electride, count as an atom's unless the density has a maximum there.", "The values leave out spin–orbit coupling."], "structure": {"cell": {"a": 6.854, "c": 3.495}, "sites": [["Ta", "2a", 0, 0, 0], ["Ta", "4h", 0.1753, 0.6753, 0.5], ["Ga", "4g", 0.3744, 0.8744, 0]], "relaxed_in": "r²SCAN", "starting_structure": "a calculated one from the Materials Project"}, "values": {"mean_charges_e": {"Ta": 0.69, "Ga": -1.03}, "charges_of_unlike_sites_e": {"Ta1": 0.54, "Ta2": 0.76}, "mean_basin_volumes_Å3": {"Ta": 16.6, "Ga": 16.1}}, "ground_state": {"method": "r²SCAN", "program": "our DFT code", "energy_above_hull_meV_per_atom": 0, "magnetic_order": "none"}, "run_times": {"this_property": ["Our DFT code, r²SCAN single point with Bader charges (10 atoms, 500 k-points): 28 s on 4 vCPUs (AMD EPYC)."]}}